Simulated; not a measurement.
{"formula": "Hg3Bi4Sb2", "space_group": "P-1", "property": "Bader charges", "method": {"name": "r²SCAN+rVV10, with Bader's analysis of the density", "program": "our DFT code", "known_error": "In our tests on over 100 crystals, our DFT code's and VASP's mean charges of an element differed by 0.01 e in the median, and by about 0.3 e at most, in perchlorates, where our DFT code's match a calculation with all the electrons."}, "notes": ["Sites are numbered by element in the order of the structure's list, and are given only where an element's atoms differ by 0.05 e or more.", "A Bader charge is not an oxidation state: in a salt it's usually smaller, and in an alloy it also counts how the atoms share the space.", "Our own script averages the atoms' charges, and gives any maximum of the density on a bond between two like atoms of a non-metal or metalloid to those atoms.", "Electrons between the atoms, as in an electride, count as an atom's unless the density has a maximum there.", "The values leave out spin–orbit coupling."], "values": {"mean_charges_e": {"Hg": -0.14, "Bi": 0.13, "Sb": -0.06}, "charges_of_unlike_sites_e": {"Hg1": -0.17, "Hg2": -0.12, "Hg3": -0.12}, "mean_basin_volumes_Å3": {"Hg": 29.0, "Bi": 31.8, "Sb": 30.9}}, "structure": {"cell": {"a": 6.538, "b": 9.267, "c": 9.377, "alpha": 88.94, "beta": 80.73, "gamma": 79.89}, "sites": [["Hg", "2i", 0.0034, 0.3333, 0.171], ["Hg", "2i", 0.2468, 0.0145, 0.4959], ["Hg", "2i", 0.4964, 0.6723, 0.8326], ["Bi", "2i", -0.0216, 0.3429, 0.8296], ["Bi", "2i", -0.0149, 0.0101, 0.1653], ["Bi", "2i", 0.4287, 0.6741, 0.5026], ["Bi", "2i", 0.4451, 0.3315, 0.833], ["Sb", "2i", -0.0212, 0.6609, 0.4968], ["Sb", "2i", 0.4445, 0.9992, 0.1564]], "relaxed_in": "r²SCAN+rVV10", "starting_structure": "a calculated one from the Alexandria database"}, "ground_state": {"method": "r²SCAN+rVV10", "program": "our DFT code", "energy_above_hull_meV_per_atom": 56, "magnetic_order": "none"}, "notes_on_the_results": {"notes": ["The remaining notes are on the crystal's structure and ground state.", "Spin–orbit coupling takes the ground state's density of states at the Fermi level from 0.29 to 0.36 per eV per atom."]}, "run_times": {"this_property": ["Our DFT code, r²SCAN+rVV10 single point with Bader charges (18 atoms, 180 k-points): 27 s on 16 vCPUs (AMD EPYC)."]}}